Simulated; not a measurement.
{"formula": "EuWF6", "space_group": "C2/m", "property": "magnetic ordering temperature, exchange couplings and magnons", "method": {"name": "r²SCAN+U (U = 5.4 eV on Eu and 3 eV on W) linear response, with a classical Monte Carlo", "program": "The DFT code and UppASD 6.0.2"}, "notes": ["The spins are turned slightly, with all the electrons free to relax, and the energy is mapped on E = −Σ J e·e over pairs of unit vectors, so a positive J favours parallel spins.", "The magnons are from linear spin-wave theory without anisotropy.", "The Curie–Weiss temperature is much rougher than an ordering temperature, and can have the wrong sign where couplings compete.", "A coupling's neighbours are the number of such pairs that an atom of its first site has, on average.", "The values leave out spin–orbit coupling.", "The remaining notes are on the crystal's structure and ground state.", "r²SCAN can make the volume of a compound of divalent Eu 5% too small.", "The magnetic orders were compared without spin–orbit coupling, which is strong on W, and can change which is lowest.", "r²SCAN+U can choose the wrong magnetic order, or give one to a crystal that really has none.", "With a U, an order of the d orbitals can distort a crystal far more than it really does."], "caution": "Some of these results are doubtful; see the notes after them.", "structure": {"cell": {"a": 10.576, "b": 6.114, "c": 6.11, "beta": 125.19}, "sites": [["Eu", "2a", 0, 0, 0], ["W", "2d", 0, 0.5, 0.5], ["F", "4i", 0.2662, 0, 0.3126], ["F", "8j", 0.0243, 0.2691, 0.7521]], "relaxed_in": "r²SCAN+U (U = 3 eV on W)", "starting_structure": "a calculated one, made by putting other elements into a structure from the Materials Project or the Crystallography Open Database and relaxing it with the learned potential PET-OMat"}, "values": {"neel_temperature_K": 28, "mean_field_temperature_K": 39, "curie_weiss_temperature_K": 15, "model_keeps_the_order": true, "magnon_bandwidth_meV": 12, "fastest_magnon_speed_km_per_s": 0.79, "slowest_magnon_speed_km_per_s": 0.5, "mean_spins_with_what_they_induce_μB": {"Eu": 6.95, "W": 2.04}, "chief_couplings": [{"pair": "Eu–W", "distance_Å": 4.32, "neighbours": 4, "spins": "parallel", "J_meV": 2.05}, {"pair": "Eu–W", "distance_Å": 4.32, "neighbours": 2, "spins": "opposed", "J_meV": -0.77}, {"pair": "Eu–Eu", "distance_Å": 6.11, "neighbours": 4, "spins": "parallel", "J_meV": 0.05}, {"pair": "Eu–Eu", "distance_Å": 6.11, "neighbours": 8, "spins": "opposed", "J_meV": 0.01}, {"pair": "W–W", "distance_Å": 6.11, "neighbours": 8, "spins": "opposed", "J_meV": -0.07}, {"pair": "W–W", "distance_Å": 6.11, "neighbours": 4, "spins": "parallel", "J_meV": 0.0}]}, "ground_state": {"method": "r²SCAN+U", "program": "dft", "energy_above_hull_meV_per_atom": 46, "magnetic_order": "antiferromagnetic"}, "notes_on_the_results": {"notes": ["Europium's couplings are weak, so they can be sensitive to the PAW data, to the U, and to the orbitals on which that acts, which here are orthogonalised pseudo-atomic ones.", "In this calculation it is an insulator, with a gap of 0.59 eV. That is judged on a k-mesh, between whose points so narrow a gap may close.", "All of one atom's couplings add up to: Eu +10.1, W +10.2 meV. In such a sum each counts as positive where it favours this order. The model fades them out between 7 and 14 Å, and each sum is of the faded ones, though the chief couplings are given whole. In the model, parallel spins lie 1.8 meV per spin above this order, with the structure held.", "In the model this order is stable against every small turn, so no spiral, canting or other order lies lower.", "The response is on a k-mesh of 96 points, with a smearing of 0.05 eV.", "The remaining notes are on the crystal's structure and ground state.", "The crystal's relaxation began in space group Fm-3m with 8 atoms in the primitive cell, and didn't keep that symmetry.", "r²SCAN puts europium's filled 4f states too high, which often closes a gap. In that functional the crystal's electrons nearly fill whole bands, so the real one may well be a semiconductor."]}, "run_times": {"this_property": ["r²SCAN+U single point (16 atoms, 60 k-points, spin-polarised, light settings): 33 s on 16 vCPUs (Intel Xeon).", "r²SCAN+U single point with exchange couplings (16 atoms, 96 k-points, spin-polarised): 7.4 min on 8 vCPUs (Intel Xeon).", "UppASD, classical Heisenberg Monte Carlo temperature scan with the model's ground state and spin waves (4 spins and 292 couplings per cell, supercells of some thousands of spins): 90 s on 2 vCPUs (AMD EPYC).", "Together these used 71 vCPU-minutes."]}}